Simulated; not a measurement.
{"formula": "C14H16N2O8Zn", "space_group": "P-1", "property": "one free layer's structure and bands, and the energy to peel it off the crystal", "method": {"name": "r²SCAN+rVV10, with HSE06 for the gap that is marked so", "program": "dft", "known_error": "In our tests its exfoliation energies lay within the wide scatter of measurements for three crystals and 35% under the one measurement for a fourth, the gaps of 11 monolayers were on average a fifth narrower than tunnelling spectra give on a substrate (which itself narrows them), and the ionisation energies of three dichalcogenides were within 0.15 eV of the usual values on a substrate, so that with the narrow gaps their affinities came out 0.4 to 0.6 eV too large, while wide-gap BN's ionisation energy was 1.5 eV too small. Those tests were all without HSE06."}, "notes": ["The layers touch through hydrogen atoms and may be held by hydrogen bonds, which hold none of the crystals in our tests.", "Here k is in the reciprocal vectors of the layer's cell.", "The layer's values leave out spin–orbit coupling.", "The shortest contact between the crystal's layers is H–O.", "The layer was relaxed with about 14 Å of vacuum between its images, keeping its symmetry, and wasn't tested for distortions or unstable vibrations. Its cell is converged to about 0.3% by its stress, with any steps made between relaxations in fixed cells.", "The space group and the ground state are the bulk crystal's, as are the sizes of the errors in the later notes, though their warnings about the method hold for the layer too.", "The remaining notes are on the crystal's structure and ground state.", "The gap in r²SCAN+rVV10 is typically 20 to 30% too narrow, by our tests."], "caution": "Some of these results are doubtful; see the notes after them.", "structure": {"free_layer": {"layer_group_in_its_standard_setting": "p-1", "cell": {"a": 6.868, "b": 9.704, "gamma": 90.11}, "columns": ["element", "x", "y", "height_Å"], "atoms": [["N", 0.3581, 0.1586, -0.701], ["N", 0.6419, 0.8414, 0.701], ["H", 0.3334, 0.2133, -2.676], ["H", 0.9623, 0.0093, -2.517], ["H", 0.4434, 0.453, -2.3], ["H", 0.4889, 0.6527, -1.861], ["H", 0.8807, 0.1452, -1.827], ["H", 0.6004, 0.888, -1.281], ["H", 0.1301, 0.5427, -1.174], ["H", 0.8817, 0.5676, -1.126], ["H", 0.1183, 0.4324, 1.126], ["H", 0.8699, 0.4573, 1.174], ["H", 0.3996, 0.112, 1.281], ["H", 0.1193, 0.8548, 1.827], ["H", 0.5111, 0.3473, 1.861], ["H", 0.5566, 0.547, 2.3], ["H", 0.0377, 0.9907, 2.517], ["H", 0.6666, 0.7867, 2.676], ["Zn", 0.0, 0.0, 0.0], ["C", 0.3761, 0.2513, -1.705], ["C", 0.4354, 0.3838, -1.455], ["C", 0.5267, 0.6745, -0.834], ["C", 0.586, 0.8065, -0.553], ["C", 0.0092, 0.5599, -0.482], ["C", 0.9571, 0.3014, -0.18], ["C", 0.4782, 0.4278, -0.154], ["C", 0.5218, 0.5721, 0.154], ["C", 0.0429, 0.6986, 0.18], ["C", 0.9908, 0.4401, 0.482], ["C", 0.414, 0.1935, 0.553], ["C", 0.4733, 0.3255, 0.834], ["C", 0.5646, 0.6162, 1.455], ["C", 0.6239, 0.7487, 1.705], ["O", 0.8662, 0.041, -1.887], ["O", 0.9131, 0.2969, -1.397], ["O", 0.2826, 0.0376, -0.941], ["O", 0.023, 0.8028, -0.581], ["O", 0.977, 0.1972, 0.581], ["O", 0.7174, 0.9624, 0.941], ["O", 0.0869, 0.7031, 1.397], ["O", 0.1338, 0.959, 1.887]], "relaxed_in": "r²SCAN+rVV10"}, "bulk_crystal": {"cell": {"a": 5.315, "b": 7.014, "c": 9.787, "alpha": 88.05, "beta": 84.94, "gamma": 74.6}, "sites": [["N", "2i", 0.1411, 0.3222, 0.8315], ["H", "2i", 0.18, 0.8236, 0.4227], ["H", "2i", 0.2539, 0.0479, 0.4398], ["H", "2i", 0.2321, 0.5271, 0.098], ["H", "2i", 0.3473, 0.3842, 0.327], ["H", "2i", 0.3564, 0.794, 0.8485], ["H", "2i", 0.4363, 0.3058, 0.5163], ["H", "2i", 0.5134, 0.7945, 0.9825], ["H", "2i", 0.5146, 0.1797, 0.7547], ["Zn", "1a", 0, 0, 0], ["C", "2i", 0.0322, 0.4687, 0.57], ["C", "2i", 0.0403, 0.944, 0.6955], ["C", "2i", 0.09, 0.9816, 0.4351], ["C", "2i", 0.0959, 0.5539, 0.1883], ["C", "2i", 0.1528, 0.4797, 0.3169], ["C", "2i", 0.2803, 0.3504, 0.5972], ["C", "2i", 0.331, 0.2786, 0.7273], ["O", "2i", 0.1042, 1.0025, 0.1943], ["O", "2i", 0.1836, 0.2372, 0.9523], ["O", "2i", 0.2728, 0.8404, 0.6887], ["O", "2i", 0.3487, 0.782, 0.9503]], "relaxed_in": "r²SCAN+rVV10", "starting_structure": "a measured one from the Crystallography Open Database"}}, "values": {"exfoliation_energy_meV_per_Å2": 27.6, "exfoliation_energy_meV_per_atom": 46, "layer_band_gap_eV": 2.07, "layer_gap_is_direct": false, "layer_least_direct_gap_eV": 2.23, "layer_valence_top_at": "Γ", "layer_conduction_bottom_at": "k = (0.5, −0.5)", "layer_band_gap_hse06_eV": 2.89, "layer_ionisation_energy_eV": 5.07, "layer_electron_affinity_eV": 3.0, "layer_magnetic_order": "none", "layer_thickness_between_outermost_nuclei_Å": 5.35, "layer_strain_when_freed_percent": {"least": -3.1, "greatest": 0.3}, "layer_spacing_in_the_crystal_Å": 5.11, "shortest_contact_between_layers_Å": 1.74}, "ground_state": {"method": "r²SCAN+rVV10", "program": "dft", "energy_above_hull_meV_per_atom": 235, "magnetic_order": "none"}, "notes_on_the_results": {"notes": ["Where the edges lie is less sure than the gap, since other valleys may come close.", "In HSE06, by the DFT code, at the same positions and without spin–orbit coupling, the layer's gap is 2.89 eV, indirect by 0.17 eV. The crystal's gap in HSE06 is 2.87 eV."]}, "run_times": {"this_property": ["r²SCAN+rVV10 single point, 17 runs (41 atoms): from 8 s to 18 s (both of those: 72 k-points) on 16 vCPUs (AMD EPYC), summing to 3.4 min.", "r²SCAN+rVV10 relaxation in a fixed cell, 10 runs (41 atoms): from 20 s (12 k-points, cell with vacuum, 7 steps) to 43 s (12 k-points, cell with vacuum, 12 steps) on 16 vCPUs (AMD EPYC), summing to 5.0 min.", "r²SCAN+rVV10 single point with band energies, 3 runs (41 atoms, 12 k-points, cell with vacuum): from 18 s (bands at 15 k-points) to 55 s (bands at 69 k-points) on 16 vCPUs (AMD EPYC), summing to 98 s.", "HSE06 single point with band energies (41 atoms, 4 k-points, bands at 2 k-points, cell with vacuum): 24 s on 32 vCPUs (AMD EPYC).", "HSE06 single point with band energies (41 atoms, 30 k-points, bands at 3 k-points): 32 s on 16 vCPUs (AMD EPYC).", "Together these used 3.0 vCPU-hours."]}}